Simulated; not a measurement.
{"formula": "ZnS2O6·6H2O", "space_group": "P-1", "property": "band gap", "method": {"name": "HSE06, without phonons or spin–orbit coupling, but for the values that name the coupling", "program": "dft", "known_error": "In our tests on crystals of molecules or rare-gas atoms, HSE06's gap was 2 to 4.6 eV narrower than our G₀W₀'s and 3.8 narrower than one measured band gap, though 0.3 above one edge of absorption."}, "notes": ["HSE06's band edges were sought on its k-mesh, at points where the ground state's bands lie at or near their edges, and where its own levels pointed to a narrower gap. So a place that symmetry doesn't fix is usually taken from those bands, and is only rough.", "Coordinates of k are in the reciprocal axes of the conventional cell."], "structure": {"cell": {"a": 6.299, "b": 6.761, "c": 6.663, "alpha": 101.69, "beta": 94.69, "gamma": 95.03}, "sites": [["Zn", "1a", 0, 0, 0], ["H", "2i", 0.193, 0.0797, 0.3963], ["H", "2i", 0.075, 0.4121, 0.1733], ["H", "2i", 0.1709, 0.6652, 0.8416], ["H", "2i", 0.1919, 0.8467, 0.301], ["H", "2i", 0.2977, 0.1402, 0.8044], ["H", "2i", 0.4017, 0.1561, 0.0277], ["S", "2i", 0.4943, 0.4539, 0.6453], ["O", "2i", 0.0354, 0.6956, 0.8952], ["O", "2i", 0.1229, 0.9679, 0.2899], ["O", "2i", 0.292, 0.6022, 0.3065], ["O", "2i", 0.3031, 0.0696, 0.9183], ["O", "2i", 0.3248, 0.285, 0.6048], ["O", "2i", 0.4421, 0.6334, 0.7871]], "relaxed_in": "r²SCAN+rVV10", "starting_structure": "a measured one from the Crystallography Open Database"}, "values": {"band_gap_eV": 7.19, "gap_type": "indirect", "valence_top_at": "zone-boundary point k = (0, 0.5, −0.5)", "conduction_bottom_at": "near k = (0.02, 0.12, −0.25)", "least_direct_gap_eV": 7.32, "least_direct_gap_at": "near k = (0.02, 0.12, −0.25)", "band_gap_with_spin_orbit_eV": 7.19}, "ground_state": {"method": "r²SCAN+rVV10", "program": "dft", "energy_above_hull_meV_per_atom": 34, "band_gap_eV": 5.84, "magnetic_order": "none"}, "notes_on_the_results": {"notes": ["Spin–orbit coupling doesn't change the gap in r²SCAN on this structure, and so is taken not to change HSE06's."]}, "run_times": {"this_property": ["HSE06 single point with band energies (27 atoms, 3×3×3 k-mesh, bands at 10 k-points): 24 s on 16 vCPUs (Intel Xeon).", "r²SCAN single point (27 atoms, 36 k-points): 14 s on 4 vCPUs (Intel Xeon).", "r²SCAN single point (27 atoms, 144 k-points): 15 s on 16 vCPUs (Intel Xeon).", "r²SCAN single point with band energies, 3 runs (27 atoms, 36 k-points): from 8 s (bands at 45 k-points) to 36 s (bands at 151 k-points) on 16 vCPUs, summing to 56 s.", "r²SCAN+SOC single point with band energies (27 atoms, 36 k-points, with a search for the band edges over many further k-points): 13 s on 16 vCPUs (AMD EPYC).", "Together these used 30 vCPU-minutes.", "Of these, the runs added for a study of the band edges with spin–orbit coupling (methods run: r²SCAN, r²SCAN+SOC) used 23 vCPU-minutes.", "A calculation may also rest on runs that weren't added for it."]}}